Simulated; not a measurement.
{"formula": "NaClO4·2H2O", "space_group": "P-1", "property": "relaxed structure and formation energy", "method": {"name": "r²SCAN+rVV10", "program": "dft", "known_error": "On layered crystals in our tests, it missed measured formation enthalpies by 0.08 eV per atom and volumes by 1.9% on average. Its competing phases and elements may have used any of our builds. Put on one zero, their energies agreed within 0.13 meV per atom in nine of ten, but about one magnetic run in fifty ended in another state."}, "notes": ["A learned potential took the relaxation's first steps, and DFT finished it. No distortion of lower symmetry was looked for, except any that an order of spins or orbitals brings, so the crystal may be unstable against one.", "The hull is built from a list of measured and predicted phases of these elements, in the same method. Most of those were relaxed by a learned potential and then loosely by DFT, which in a few left the potential's cell as it was.", "The formation energy leaves out zero-point energy, which matters with so much hydrogen.", "A label such as H1 counts that element's sites, in the structure's order.", "The formation energy is relative to bcc Na, H₂ molecules, Cl₂ molecules and O₂ molecules.", "Our list of phases has no other structure of this formula, so none was compared.", "The gap in r²SCAN+rVV10 is typically 20 to 30% too narrow, by our tests."], "values": {"formation_energy_eV_per_atom": -0.882, "energy_above_hull_meV_per_atom": 32, "cohesive_energy_eV_per_atom": 3.29, "band_gap_eV": 6.23, "gap_is_direct": false, "least_direct_gap_eV": 6.31, "density_g_per_cm3": 2.05, "volume_Å3_per_atom": 10.67, "magnetic_order": "none", "dimensions_of_bonding": 2, "is_polar": false, "nearest_neighbours_Å": {"H–O": 0.97, "Cl–O": 1.44, "Na–O": 2.33}, "neighbours": {"Na": "6 O (2 at 2.33, 3 at 2.36 and 1 at 2.40 Å) [NaO₆ octahedron, angles 81 to 102°]", "H1 and H4": "1 O at 0.97 Å, facing 1 O at 1.86 to 1.87 Å (O–H···O 173 to 179°)", "H2 and H3": "1 O at 0.97 Å, facing 1 O at 2.10 to 2.22 Å (O–H···O 136 to 148°)", "Cl": "4 O (2 at 1.44, 1 at 1.45 and 1 at 1.46 Å)", "O1 and O4": "1 Cl at 1.44 to 1.45 Å and 1 Na at 2.36 to 2.40 Å", "O2 and O6": "2 H at 0.97 Å (104 to 105° apart) and 2 Na at 2.33 to 2.36 Å (Na–O–Na 90 to 93°)", "O3 and O5": "1 Cl at 1.44 to 1.46 Å"}, "shortest_distances_of_other_pairs_Å": {"Na–Na": 3.32}, "lowest_mixture_of_other_formulas": [{"formula": "H2O", "space_group": "R-3", "share_of_atoms": 0.5, "formation_energy_eV_per_atom": -1.067, "structure_is_from": "the Materials Project"}, {"formula": "O2", "space_group": "C2/m", "share_of_atoms": 0.333, "formation_energy_eV_per_atom": -0.068, "structure_is_from": "the Materials Project"}, {"formula": "NaCl", "space_group": "Fm-3m", "share_of_atoms": 0.167, "formation_energy_eV_per_atom": -2.147, "structure_is_from": "the Materials Project"}], "energy_above_that_mixture_meV_per_atom": 32}, "structure": {"cell": {"a": 6.012, "b": 6.895, "c": 7.399, "alpha": 63.9, "beta": 84.4, "gamma": 68.81}, "sites": [["Na", "2i", 0.2067, 0.1092, 0.0121], ["H", "2i", 0.1463, 0.6947, 0.3107], ["H", "2i", 0.2711, 0.6107, 0.1544], ["H", "2i", 0.4523, 0.1743, 0.6405], ["H", "2i", 0.4478, 0.929, 0.7257], ["Cl", "2i", 0.2218, 0.6451, 0.7242], ["O", "2i", 0.0303, 0.8432, 0.7263], ["O", "2i", 0.1612, 0.7465, 0.1664], ["O", "2i", 0.1542, 0.5675, 0.5929], ["O", "2i", 0.2816, 0.4581, 0.9269], ["O", "2i", 0.4335, 0.7068, 0.6528], ["O", "2i", 0.4529, 0.0439, 0.7661]], "relaxed_in": "r²SCAN+rVV10", "before_relaxation": {"source": "a calculated one from the Materials Project", "space_group": "P-1", "cell": {"a": 6.373, "b": 7.231, "c": 7.733, "alpha": 64.16, "beta": 84.12, "gamma": 68.66}, "sites": [["Na", "2i", 0.1998, 0.1168, 0.0176], ["H", "2i", 0.1421, 0.7108, 0.3016], ["H", "2i", 0.2647, 0.6387, 0.1461], ["H", "2i", 0.4353, 0.17, 0.6662], ["H", "2i", 0.438, 0.9322, 0.7419], ["Cl", "2i", 0.2214, 0.6426, 0.7218], ["O", "2i", 0.0341, 0.8235, 0.7364], ["O", "2i", 0.1499, 0.7633, 0.1612], ["O", "2i", 0.1587, 0.5779, 0.586], ["O", "2i", 0.2826, 0.4531, 0.9118], ["O", "2i", 0.4176, 0.7109, 0.6572], ["O", "2i", 0.4513, 0.0371, 0.7848]]}}, "notes_on_the_results": {"notes": ["Through its 6 O, Na shares edges with 2 Na, and corners with 2 Cl. Through its 4 O, Cl shares corners with 2 Na.", "The strongest bonds, judged by their lengths, form layers, and the shortest contact between those is H–O at 1.87 Å. Between atoms other than H it is O–O at 2.84 Å.", "No moments survive from a start with parallel spins.", "The band gap is indirect, from the zone-boundary point k = (0, 0.5, 0.5) to Γ. The least direct gap lies at Γ. Here k is in the reciprocal axes of the conventional cell."]}, "run_times": {"relaxation_and_ground_state": ["The learned potential PET-MAD, first guess at the structure, which DFT may not use (24 atoms): 17 s on 4 vCPUs (AMD EPYC).", "r²SCAN+rVV10 single point (24 atoms, 36 k-points, spin-polarised): 7 s on 16 vCPUs (AMD EPYC).", "r²SCAN+rVV10 relaxation, 2 runs (24 atoms): 14 s (150 k-points, 2 steps) and 20 s (36 k-points, 13 steps) on 16 vCPUs (AMD EPYC).", "r²SCAN+rVV10 single point with band energies, 2 runs (24 atoms, 48 k-points): 6 s (bands at 15 k-points) and 14 s (bands at 155 k-points) on 16 vCPUs (AMD EPYC).", "Together these used 17 vCPU-minutes."]}}